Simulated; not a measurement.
{"formula": "AgMg2InTe4", "space_group": "I-42m", "property": "point defect", "of": {"defect": "In vacancy"}, "method": {"name": "r²SCAN+rVV10 supercell at one k-point, searched from several starting structures in PBEsol, corrected for its size, and set against HSE06's band edges", "program": "VASP 6.6.1, with our DFT code for the band edges and the permittivity, and pydefect 0.10.1 for the correction", "known_error": "This sort of defect wasn't checked systematically, but donors' levels deeper than 0.1 eV were 0.4 eV from measured ones on average, and anion vacancies' 0.6 eV, and localised holes were up to 0.8 eV too deep; formation energies were 0.5 eV off for Schottky and Frenkel pairs, nearly all in halides, and a like calculation of neutral oxygen vacancies was 0.8 eV off."}, "notes": ["Charges from +3 to −3 were calculated, in a supercell of 48 atoms whose images lie 12.1 Å apart. There, at one mean-value k-point, away from Γ, VASP relaxed 41 defect structures with PBEsol, and then, with r²SCAN+rVV10, the best at each charge that the defect held. A relaxation stops, often at its first step in the second functional, once it is predicted to gain under 4 meV more in the first or 8 meV in the second, and that gain is counted. One that runs out of steps may have up to 50 meV left. The size correction (after Kumagai and Oba) uses a static permittivity of 8.8 to 9.1 by axis.", "The remaining notes are on the crystal's structure and ground state.", "r²SCAN+rVV10 puts Cu's and Ag's filled d levels too high, so such a compound's gap is typically 0.6 to 1.1 eV too narrow, and can close.", "With spin–orbit coupling a gap in r²SCAN+rVV10 is usually too narrow, so it needn't be nearer the real one than the gap without."], "caution": "Some of these results are doubtful; see the notes after them.", "values": {"host_band_gap_eV": 2.06, "stable_charges": null, "transition_levels": [{"charges": "+2/+1", "above_valence_band_eV": null, "below_conduction_band_eV": null}, {"charges": "+1/0", "above_valence_band_eV": null, "below_conduction_band_eV": null}, {"charges": "0/-1", "above_valence_band_eV": 0.92, "below_conduction_band_eV": 1.14}, {"charges": "-1/-2", "above_valence_band_eV": null, "below_conduction_band_eV": null}, {"charges": "-2/-3", "above_valence_band_eV": 1.73, "below_conduction_band_eV": 0.33}], "formation_energy_with_fermi_level_at_valence_band_top_eV": {"+3": 1.93, "+2": 1.84, "+1": null, "0": 2.43, "-1": 3.35, "-2": 4.44, "-3": 6.17}, "formation_energy_with_fermi_level_in_mid_gap_eV": null, "growth_for_these_energies": {"favours_the_defect": "most", "chemical_potentials_from_elements_at_0_K_eV": {"In": -1.05}, "in_equilibrium_with": ["the phases into which the crystal would decompose, in its place", "solid MgTe from the Materials Project", "solid AgInTe₂ from the Materials Project", "solid Ag₂Te from the Materials Project", "solid MgTe₂ from the Materials Project"]}, "opposite_growth": {"chemical_potentials_from_elements_at_0_K_eV": {"In": -0.47}, "in_equilibrium_with": ["the phases into which the crystal would decompose, in its place", "elemental Ag", "solid MgTe from the Materials Project", "solid AgInTe₂ from the Materials Project", "solid MgIn₂Te₄ from the Materials Project"], "adds_to_formation_energy_eV": 0.58}, "unpaired_electrons": {"+2": 1, "+1": 0, "0": 1, "-1": 2, "-2": 1, "-3": 0}, "capture_of_a_carrier": {"charge_before": 0, "captures": "electron", "zero_phonon_line_eV": 1.13, "relaxation_energy_eV": 1.18, "mean_phonon_energy_meV": 14, "huang_rhys_factor": 84.5, "classical_barrier_to_nonradiative_capture_eV": 0.0, "emission_peak_if_radiative_eV": null, "emission_width_at_300_K_eV": null}}, "structure": {"cell": {"a": 6.484, "c": 12.718}, "sites": [["Ag", "2a", 0, 0, 0], ["Mg", "4d", 0, 0.5, 0.25], ["In", "2b", 0, 0, 0.5], ["Te", "8i", 0.2496, 0.2496, 0.1259]], "relaxed_in": "r²SCAN+rVV10", "starting_structure": "a calculated one from the Alexandria database"}, "ground_state": {"method": "r²SCAN+rVV10", "program": "our DFT code", "energy_above_hull_meV_per_atom": 9, "magnetic_order": "none"}, "notes_on_the_results": {"notes": ["Aligned by the mean electrostatic potential, HSE06's valence-band top lies 0.29 eV below r²SCAN+rVV10's, and its conduction-band bottom 0.13 eV above r²SCAN+rVV10's, whose gap is 1.64 eV with the supercell's settings. These values leave out spin–orbit coupling, which narrows the ground state's gap by 0.22 eV. Unless it is said below, a deep level stays put while those edges move, so its depth changes by that edge's shift.", "The level (−1/−2) isn't settled, since if the localised hole comes out too deep, it comes out too near the valence band. The crossing (−1/−3) doesn't depend on that, and lies 1.41 eV above the valence-band top. At the level (−2/−3) the hole is localised on and around one Te (one with 1 Ag and 2 Mg neighbours), though it is at the point of spreading. Its energy is taken from the orbital that it empties, in the distorted cell with that orbital filled, since r²SCAN would spread it out, and moves with the valence-band top from r²SCAN to HSE06.", "At a charge of −3, its 4 nearest Te (at first 2.80 Å away) move about 0.25 Å inwards. At a charge of −1, with two unpaired electrons and 65% of the atoms' spin on four Te, its 4 nearest Te (at first 2.80 Å away) move about 0.25 Å inwards. At a charge of 0, with one unpaired electron and 62% of the atoms' spin on two Te, its 4 nearest Te (at first 2.80 Å away) move by 0.2 to 0.7 Å inwards, and two Te have formed a bond of 2.87 Å. At a charge of +2, with one unpaired electron and 84% of the atoms' spin on four Te, one Te atom nearby moves 2.9 Å, into the empty site, and then has 3 Te at 2.91 Å. At a charge of −2 the defect has the localised hole. 42% of its orbital is on one Te, with 20% on another Te and 16% in all on two Ag, up to 6.7 Å away. The first Te's 2 bonds to Mg, of 2.68 Å, lengthen by 0.07 Å, and its bond to Ag, of 2.73 Å, lengthens by 0.07 Å.", "At a charge of +1 it or the atoms near it can rearrange, but the best such structure that was found misses being stable by 0.12 eV where it comes nearest: one Te atom nearby moves 3.5 Å, into the empty site, and then has 3 Te at 2.96 Å.", "These energies put the crystal 9 meV per atom above its competing phases of other formulas, which is within the functional's error, so it is taken as level with them, which narrows the chemical potentials' range or fixes them.", "At a charge of 0 the defect can capture an electron from the conduction-band bottom, which frees 1.13 eV. The atoms then move, by 16.6 amu^½ Å in mass-weighted distance, and give 1.18 eV to phonons, which is more than that, so it gives off no light. Of that relaxation, 0.08 eV is the correction for the cell's size, mostly for the ions' polarisation beyond it. The motion and its forces are only those within the cell. By the forces that set off that motion, the phonons' mean energy is 14 meV, and so the Huang–Rhys factor is 85. The two states' parabolas cross 0.00 eV up, which is the classical barrier to capture without light. Any error in HSE06's gap passes into these energies. Stiff modes rule the phonons' mean energy, so the Huang–Rhys factor is a lower bound. In our tests in GaN, this method's emission peaks were 0.15 to 0.9 eV too low.", "At a charge of −1 at least one starting structure didn't settle, or rearranged the whole cell, and is left out. At a charge of −1 or above, the vacancy's holes can bond the anions around it in many ways. So further starting structures brought those anions together, or moved one towards the empty site. The most promising new structures, if any, were also relaxed in r²SCAN+rVV10, and count where it finds them clearly lower. A still lower one isn't ruled out.", "The closed shell at a charge of +1 came out unstable beside a stable open one, from whose structure it wasn't started. So a lower form or spin of it may have been missed, and its energy and levels aren't settled. That charge may be the lowest in mid-gap, so the energy there isn't settled. With the Fermi level at the conduction-band bottom, Mg on In's site and a distant vacancy of Mg together cost 1.6 eV less, so there this vacancy may turn into such a pair.", "These numbers aren't settled, and are only for information. The charges that came out stable are +2, 0, −1, −2 and −3. With the Fermi level at the valence-band top, the formation energy came out at 2.25 eV at a charge of +1. Counted from the valence-band top, the runs put the level (+2/0) at 0.29 eV and the level (−1/−2) at 1.09 eV. In mid-gap the formation energy came out at 2.32 eV.", "The size correction reaches 2.3 eV, so the energy at a charge of −3 is less sure. The charge −1 is stable by only 0.09 eV, which is within this method's error, so it may not be stable at all. Each charge's spin was chosen at a k-point that splits degenerate levels, and in PBEsol unless another came close there, so a higher one may be the true one. At a charge of +2 it has in effect become Te on In's site beside a vacancy of Te. No barrier to that change was calculated, so a plain vacancy may persist, with other levels. Only the nearest neighbours are listed, so longer bonds may be left out."]}, "run_times": {"this_property": ["Our DFT code, r²SCAN single point, 2 runs (8 atoms): 8 s (32 k-points) and 9 s (147 k-points) on 4 vCPUs.", "Our DFT code, r²SCAN single point with band energies, 3 runs (8 atoms): from 5 s (32 k-points, bands at 3 k-points) to 9 s (32 k-points, bands at 39 k-points) on 4 vCPUs, summing to 22 s.", "Our DFT code, HSE06 single point with band energies (8 atoms, 32 k-points, bands at 1 k-point): 38 s on 16 vCPUs (AMD EPYC).", "Our DFT code, r²SCAN DFPT Γ-point phonons, permittivity and Born charges with their ground state (8 atoms, 75 k-points, 7×7×7 k-mesh for the density and further k-points of its own for the field's response): 67 s on 16 vCPUs (AMD EPYC).", "pydefect, finite-size charge corrections, 52 runs: 1 to 4 s each on 4 vCPUs, summing to 2.0 min.", "Its runs, timed or not, include those on the perfect crystal, and any on an element, but not those behind its hull of competing phases."]}}